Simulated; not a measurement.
{"formula": "Ca2Ni3AgSb4", "space_group": "P-4m2", "property": "orbital make-up of the electronic states", "method": {"name": "r²SCAN, with Löwdin's projections of the states", "program": "our DFT code", "known_error": "In our tests on 61 crystals, our DFT code and VASP agreed within 0.05 eV on a centre and 1 point on a share nine times in ten, but another choice of orbitals often changes a share by 10 to 60% of itself, and typically moves a centre by 0.1 eV, or by 0.3 for an early metal's d and 0.7 for a metal's p."}, "notes": ["Our DFT code projects the states on free atoms' orbitals, made orthogonal by Löwdin's method, and our own script averages over energy, so counts and shares are approximate.", "A shell's centre is the mean energy of the middle 80% of its filled states, over all its element's atoms, and its marks are the means around their 10% and 90% points. Its count includes its share of the bonds, so a formally empty shell has one too.", "Energies are from the Fermi level, and states are counted down to −12 eV, or −17 for Sb 5s and Sb 5p. A shell may have gaps between its marks, so its centre is a mean and needn't be a level. Weight in a distant band can pull a mark far out, and the centre too.", "Densities of states are of both spins, and are converged to about 5%, except beside narrow peaks and in dips. Those at the Fermi level are averaged over about 0.1 eV, so beside a steep edge they take in its tail.", "The rest of the states lies in shells that aren't named, such as most elements' outer s, or in no orbital, as between the atoms. Most metals' empty p shells aren't projected on, so their neighbours' counts and shares take in part of that weight.", "The empty d shell of Ca is projected on for the shares, and not for the counts.", "The d shell of Ca is wide enough to take in part of the neighbours' states, so its weight at the Fermi level can be too high.", "These states are calculated without spin–orbit coupling, which would split Sb 5p."], "structure": {"cell": {"a": 4.464, "c": 10.476}, "sites": [["Ca", "2g", 0, 0.5, 0.248], ["Ni", "1a", 0, 0, 0], ["Ni", "2g", 0, 0.5, 0.6186], ["Ag", "1b", 0.5, 0.5, 0], ["Sb", "1c", 0.5, 0.5, 0.5], ["Sb", "1d", 0, 0, 0.5], ["Sb", "2g", 0, 0.5, 0.8552]], "relaxed_in": "r²SCAN", "starting_structure": "a calculated one from the Alexandria database"}, "values": {"filled_shells": {"Ni 3d": {"electrons_per_atom": 9.0, "centre_eV": -1.82, "lower_mark_eV": -3.3, "upper_mark_eV": -0.7}, "Ag 4d": {"electrons_per_atom": 9.8, "centre_eV": -5.5, "lower_mark_eV": -6.0, "upper_mark_eV": -3.9}, "Sb 5s": {"electrons_per_atom": 1.7, "centre_eV": -9.85, "lower_mark_eV": -11.7, "upper_mark_eV": -4.5}, "Sb 5p": {"electrons_per_atom": 4.0, "centre_eV": -3.52, "lower_mark_eV": -6.2, "upper_mark_eV": -0.9}}, "states_at_the_fermi_level_per_eV_per_atom": 0.37, "mean_states_per_eV_per_atom_in_ranges_from_the_fermi_level": {"−1.5 to 0 eV": 0.92, "−0.3 to 0 eV": 0.51, "0 to 0.3 eV": 0.36, "0 to 1.5 eV": 0.3}, "shares_at_the_fermi_level_percent": {"Ni 3d": 42, "Sb 5p": 35, "Ca 3d": 10, "Sb 5s": 4, "Ag 4d": 2, "the rest": 8}, "states_at_the_fermi_level_per_eV_per_atom_of_its_element": {"Ca 3d": 0.18, "Ni 3d": 0.52, "Ag 4d": 0.071, "Sb 5s": 0.037, "Sb 5p": 0.33}}, "ground_state": {"method": "r²SCAN", "program": "our DFT code", "energy_above_hull_meV_per_atom": 79, "magnetic_order": "none"}, "notes_on_the_results": {"notes": ["Within 1.5 eV of the Fermi level the density of states, per eV and atom and averaged over about 0.1 eV, is highest (1.54) at −1.25 eV. Within 1.5 eV of the Fermi level it is lowest (0.16) at the upper end of that range."]}, "run_times": {"this_property": ["Our DFT code, r²SCAN single point with density of states, 2 runs (10 atoms, 256 k-points, 1,575-point k-mesh for the density of states): 57 to 68 s each on 16 vCPUs (Intel Xeon).", "Of these, the runs added for the analysis of the shells (methods run: r²SCAN) used 18 vCPU-minutes.", "Of these, the runs added for the analysis of the Fermi level (methods run: r²SCAN) used 15 vCPU-minutes.", "A calculation may also rest on runs that weren't added for it."]}}